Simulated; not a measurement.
{"formula": "VPd12Au3", "space_group": "P4/mmm", "property": "Bader charges", "method": {"name": "r²SCAN, with Bader's analysis of the density", "program": "our DFT code", "known_error": "In our tests on over 100 crystals, our DFT code's and VASP's mean charges of an element differed by 0.01 e in the median, and by about 0.3 e at most, in perchlorates, where our DFT code's match a calculation with all the electrons."}, "notes": ["Sites are numbered by element in the order of the structure's list, and are given only where an element's atoms differ by 0.05 e or more.", "A Bader charge is not an oxidation state: in a salt it's usually smaller, and in an alloy it also counts how the atoms share the space.", "Our own script averages the atoms' charges, and gives any maximum of the density on a bond between two like atoms of a non-metal or metalloid to those atoms.", "Electrons between the atoms, as in an electride, count as an atom's unless the density has a maximum there.", "The values leave out spin–orbit coupling.", "The remaining notes are on the crystal's structure and ground state.", "r²SCAN can give a metal moments that are too large, or that the real one lacks, and can choose the wrong order."], "structure": {"cell": {"a": 3.932, "c": 15.802}, "sites": [["V", "1a", 0, 0, 0], ["Pd", "1c", 0.5, 0.5, 0], ["Pd", "1d", 0.5, 0.5, 0.5], ["Pd", "2h", 0.5, 0.5, 0.2454], ["Pd", "4i", 0, 0.5, 0.1169], ["Pd", "4i", 0, 0.5, 0.3734], ["Au", "1b", 0, 0, 0.5], ["Au", "2g", 0, 0, 0.2463]], "relaxed_in": "r²SCAN", "starting_structure": "a calculated one from the Alexandria database"}, "values": {"mean_charges_e": {"V": 1.33, "Pd": -0.07, "Au": -0.17}, "charges_of_unlike_sites_e": {"Pd1": -0.31, "Pd2": 0.05, "Pd3": 0.03, "Pd4": -0.2, "Pd5": 0.05}, "mean_basin_volumes_Å3": {"V": 9.9, "Pd": 15.2, "Au": 17.2}}, "ground_state": {"method": "r²SCAN", "program": "our DFT code", "energy_above_hull_meV_per_atom": 12, "magnetic_order": "antiferromagnetic"}, "run_times": {"this_property": ["Our DFT code, r²SCAN single point with Bader charges (32 atoms, 324 k-points, spin-polarised): 5.1 min on 16 vCPUs (Intel Xeon)."]}}